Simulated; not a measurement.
{"formula": "V2CrB2", "space_group": "P4/mbm", "property": "magnetic ground state among collinear orders", "method": {"name": "r²SCAN", "program": "dft", "known_error": "On metals of V to Ni other than oxides and halides in our tests, it told rightly whether a magnet has a net moment or is an antiferromagnet in 82 of 96, made strong magnets' net moments 14% too large on average, and gave moments to 13 of 22 that have no magnetic order. Its competing phases and elements may have used any of our builds. Put on one zero, their energies agreed within 0.13 meV per atom in nine of ten, but about one magnetic run in fifty ended in another state."}, "notes": ["The moments are spins alone, and a site's is that within a sphere whose radius is about 0.4 of its atom's shortest bond.", "Moments that are too large can reverse the polarisation's sign, as they do in iron.", "r²SCAN puts the magnetic metals Cr, Fe and Co too low in energy beside many of their compounds, so one that has been made can seem unstable, most of all where that element is among its competing phases.", "In our tests r²SCAN made most magnetic metals' net moments too large, a few by over half. A weak moment can be several times too large, and even a large one may not be real."], "caution": "Some of these results are doubtful; see the notes after them.", "values": {"magnetic_order": "ferrimagnetic", "kind_of_order_is_decided_in_this_method": true, "net_moment_μB_per_formula_unit": 0.14, "magnetisation_T": 0.034, "site_moments_μB": {"V": -0.25, "Cr": 0.65}, "spin_polarisation_at_fermi_level_percent": -34, "list_of_orders": [{"order": "the ground state's order (spins opposed in all of the Cr–V pairs at 2.55 Å)", "energy_meV_per_magnetic_atom": 0}, {"order": "no moments", "energy_meV_per_magnetic_atom": 7.3}]}, "structure": {"cell": {"a": 5.618, "c": 2.991}, "sites": [["V", "4g", 0.1786, 0.6786, 0], ["Cr", "2b", 0, 0, 0.5], ["B", "4h", 0.3872, 0.8872, 0.5]], "relaxed_in": "r²SCAN", "starting_structure": "a calculated one from the Alexandria database"}, "ground_state": {"method": "r²SCAN", "program": "dft", "energy_above_hull_meV_per_atom": 20}, "notes_on_the_results": {"notes": ["By their coarse meshes of k-points, the list's energies can be several meV off.", "The polarisation is averaged over about 0.1 eV, and is negative since it favours the minority spin.", "The sites' moments are largely cancelled by an opposed spin that is spread over the other atoms and between them. DFT often gives a metal weak moments that the real one lacks, so this one's may not be real.", "This is the lowest state found from 24 collinear starts. The list's distances and energies, per Cr, are from rougher runs with fewer k-points, on the structure relaxed from parallel spins. Some spins of a parallel start turned over by themselves, so there is no relaxed parallel state to compare with."]}}